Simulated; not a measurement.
{"formula": "Sr2CmMoO6", "space_group": "P2_1/c", "property": "relaxed structure and formation energy", "method": {"name": "r²SCAN+U (U = 2.7 eV on Mo)", "program": "dft", "known_error": "On oxides and halides with a U in our tests, it missed measured formation enthalpies by 0.03 eV per atom and volumes by 1% on average."}, "notes": ["DFT took every step of the relaxation. No distortion of lower symmetry was looked for, except any that an order of spins or orbitals brings, so the crystal may be unstable against one.", "The values with spin–orbit coupling rest on a further run, with no atom moved and the spins started along c. All the others leave it out. With Pa to Cm we haven't tested the coupling's effect on the formation energy against measurement, and it can differ much between functionals and between programs.", "The hull is built from a list of measured and predicted phases of these elements, in the same method. Most of those were relaxed by a learned potential and then loosely by DFT, which in a few left the potential's cell as it was.", "The energies of the metals with a U, and of O₂, F₂ and Cl₂, each have a shift that is fitted to measured formation enthalpies.", "The density takes Cm's mass number as 247.", "A label such as O1 counts that element's sites, in the structure's order.", "Our list of phases has no other structure of this formula, so none was compared.", "Nearly all the compounds of Cm from which the hull is built are copies of like elements' compounds, so a missing competing phase is likelier than usual.", "Curium has no stable isotope, so this crystal is radioactive.", "The gap in r²SCAN+U may be too narrow, but a U on Mo or W can also open a gap in a crystal that is really a metal.", "r²SCAN+U can choose the wrong magnetic order, or give one to a crystal that really has none."], "caution": "Some of these results are doubtful; see the notes after them.", "structure": {"cell": {"a": 5.875, "b": 5.995, "c": 10.053, "beta": 125.32}, "sites": [["Sr", "4e", 0.267, 0.0416, 0.7503], ["Cm", "2a", 0, 0, 0], ["Mo", "2d", 0.5, 0, 0.5], ["O", "4e", 0.1841, 0.0267, 0.2768], ["O", "4e", 0.2788, 0.6984, 0.0481], ["O", "4e", 0.3599, 0.2298, 0.0541]], "relaxed_in": "r²SCAN+U (U = 2.7 eV on Mo)", "before_relaxation": {"source": "a guess, made by putting other elements into another crystal's structure, with its cell estimated from like compounds, by learned potentials and a fit to DFT's volumes", "space_group": "P2_1/c", "cell": {"a": 5.856, "b": 5.938, "c": 10.077, "beta": 124.94}, "sites": [["Sr", "4e", 0.2668, 0.0368, 0.7503], ["Cm", "2a", 0, 0, 0], ["Mo", "2d", 0.5, 0, 0.5], ["O", "4e", 0.186, 0.0246, 0.2756], ["O", "4e", 0.2796, 0.7007, 0.0482], ["O", "4e", 0.3557, 0.2301, 0.0527]]}}, "values": {"formation_energy_eV_per_atom": -2.958, "energy_above_hull_meV_per_atom": 24, "band_gap_eV": 1.07, "gap_is_direct": false, "least_direct_gap_eV": 1.1, "density_g_per_cm3": 7.06, "volume_Å3_per_atom": 14.44, "magnetic_order": "antiferromagnetic", "kind_of_order_is_decided_in_this_method": true, "net_moment_μB_per_formula_unit": 0.0, "formation_energy_with_spin_orbit_eV_per_atom": -2.954, "band_gap_with_spin_orbit_eV": 1.05, "dimensions_of_bonding": 3, "is_polar": false, "nearest_neighbours_Å": {"Mo–O": 1.92, "Cm–O": 2.3, "Sr–O": 2.52}, "neighbours": {"Sr": "8 O at 2.52 to 3.01 Å [2 more O at 3.41 to 3.47 Å]", "Cm": "6 O (2 at 2.30, 2 at 2.31 and 2 at 2.34 Å) [CmO₆ octahedron]", "Mo": "6 O (2 at 1.92, 2 at 2.02 and 2 at 2.03 Å) [MoO₆ octahedron]", "O1": "1 Mo at 1.92 Å, 1 Cm at 2.34 Å and 2 Sr at 2.54 and 2.68 Å", "O2": "1 Mo at 2.02 Å, 1 Cm at 2.30 Å and 3 Sr (1 at 2.52, 1 at 2.72 and 1 at 3.01 Å)", "O3": "1 Mo at 2.03 Å, 1 Cm at 2.31 Å and 3 Sr (1 at 2.52, 1 at 2.70 and 1 at 3.00 Å)"}, "shortest_distances_of_other_pairs_Å": {"Sr–Mo": 3.43, "Sr–Cm": 3.43}, "lowest_mixture_of_other_formulas": [{"formula": "Sr3MoO6", "space_group": "P1", "share_of_atoms": 0.417, "formation_energy_eV_per_atom": -2.848, "structure_is_by_analogy": true}, {"formula": "Sr4Mo3O10", "space_group": "Pbca", "share_of_atoms": 0.283, "formation_energy_eV_per_atom": -2.695, "structure_is_by_analogy": true}, {"formula": "Cm2O3", "space_group": "Ia-3", "share_of_atoms": 0.25, "formation_energy_eV_per_atom": -3.588, "structure_is_by_analogy": true}, {"formula": "SrMoO4", "space_group": "I4_1/a", "share_of_atoms": 0.05, "formation_energy_eV_per_atom": -2.678, "structure_is_from": "the Materials Project"}], "energy_above_that_mixture_meV_per_atom": 24}, "notes_on_the_results": {"notes": ["Through its 8 O, Sr shares faces with 1 Cm and 1 Mo, edges with 4 Sr, 2 Cm and 2 Mo, and corners with 6 Sr, 1 Cm and 1 Mo. Through its 6 O, Cm shares faces with 2 Sr, edges with 4 Sr, and corners with 2 Sr and 6 Mo. Through its 6 O, Mo shares faces with 2 Sr, edges with 4 Sr, and corners with 2 Sr and 6 Cm.", "The formation energy is relative to fcc Sr (ferromagnetic in r²SCAN, unlike the real metal; the moments lower that metal by about 8 meV per Sr atom), antiferromagnetic distorted double hcp Cm, Mo's fitted energy and O₂'s fitted energy.", "The relaxed crystal is itself among the listed phases, one built by analogy with a form of Sr₂GdMoO₆.", "Occupations of the d shells' natural orbitals, out of 1 for each spin, with U = 2.7 eV on Mo: Mo, majority 0.97, 0.41, 0.38, 0.33 × 2 and minority 0.38 × 2, 0.29, 0.28, 0.23.", "The electrons with a U may settle in several states, and this is the lowest that a search found in this cell.", "The band gap is indirect, from the zone-boundary point k = (0.5, 0.5, 0) to the zone-boundary point k = (0.5, 0.5, −0.5). The least direct gap lies at the zone-boundary point k = (0.5, 0.5, −0.5). Here k is in the reciprocal axes of the conventional cell."]}, "run_times": {"relaxation_and_ground_state": ["r²SCAN+U single point, 4 runs (20 atoms, spin-polarised): from 78 s (24 k-points, light settings) to 1.9 min (36 k-points) on 4 vCPUs (Intel Xeon), summing to 6.3 min.", "r²SCAN+U single point, 23 runs (spin-polarised): from 10 s (20 atoms, 72 k-points, light settings) to 5.9 min (20 atoms, 140 k-points) on 16 vCPUs, summing to 28 min.", "r²SCAN+U search for the lowest filling of the orbitals, 2 runs (20 atoms, 8 k-points, spin-polarised, light settings): 46 s to 6.1 min each on 4 vCPUs (Intel Xeon).", "r²SCAN+U relaxation, 2 runs (20 atoms, spin-polarised): 2.6 min (140 k-points, 5 steps) and 4.3 min (72 k-points, 7 steps) on 16 vCPUs.", "r²SCAN+U single point with band energies, 3 runs (20 atoms, spin-polarised): from 15 s (24 k-points, bands at 16 k-points) to 3.1 min (140 k-points, bands at 59 k-points) on 16 vCPUs, summing to 4.3 min.", "r²SCAN+U+SOC single point with band energies (20 atoms, 24 k-points, bands at 16 k-points): 2.1 min on 16 vCPUs (Intel Xeon).", "Together these used 12 vCPU-hours."]}}